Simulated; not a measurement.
{"material": "amorphous SiO₂/largely crystalline HfO₂ with an oxide layer of 75% Nb and 25% Sn", "family": "dipole layers between amorphous silica and largely crystalline hafnia", "design": {"dopant": "Nb", "codopant": "Sn", "share": 25}, "added_cations_1e14_per_cm2": {"Nb": 5.44, "Sn": 1.81}, "method": "Learned potentials made this structure. NEP89 quenched the two films, and PET-MAD relaxed them, and then, with every mass set to 25 u, melted the middle of the stack at 5000 K, held it at 3200 K for 4.5 ps, cooled it to 1400 K in 9 ps and then to 100 K, and relaxed it. r²SCAN at 500 eV (PAW, Γ point, dipole correction) then relaxed it for up to 12 steps, towards 0.12 eV/Å. Atoms tagged 0 stayed where the potentials put them, and those tagged 2 moved as one body. The undoped stacks' and crystalline oxides' values were calculated beforehand in the DFT code, with the same PAW files. A threshold shift is the vacuum step of a blank, which is the same stack with a layer of HfO₂, less this stack's.", "check_against_measurements": "This method missed its check: for six elements, differences between mean shifts were 0.32 V off, where 0.25 was allowed and predicting no change gives 0.44. That supports a large change's direction, and not its size. The other quantities are unchecked. No measured shift was compared for Nb. No measured shift was compared for Sn.", "limits": "There is no silicon channel, gate metal or fixed charge, and the layer was put at the interface by hand. The potentials have no explicit long-range electrostatics. PET-MAD's energies favour large dipoles more than r²SCAN's do, so it probably exaggerates differences between layers. The slab's free faces can set its gap. The melt's height is fixed by an assumed volume for each oxide, which the added thickness mostly repeats.", "note": "This is one small glass. Its step scatters from glass to glass by 0.6 to 1.2 V, depending on the layer, so only the mean of many is a prediction. A state's shares are as the DFT code divides it among the atoms, and another division would give other shares.", "zero_of_the_shifts": "The blank only adds HfO₂ to HfO₂, which should shift nothing, yet its vacuum step lies 0.26 ± 0.05 V from that of the stack with no layer, for an unknown cause. So the zero of these shifts is unsure by about that much, and those from the blank were mostly more negative than the measured ones. This layer's mean shift is negative from the blank and positive from the stack with no layer, so the calculation doesn't show which way it moves a threshold.", "threshold_shift_of_all_cells_V": {"mean": -0.261, "standard_error": 0.077, "cells": 123, "mean_from_the_stack_with_no_layer": 0.012}, "r2SCAN": {"vacuum_step_hafnia_less_silica_eV": -0.543, "slab_gap_eV": 2.864, "highest_filled_state_shares": {"O": 0.94, "Si": 0.0, "Hf": 0.05, "Sn": 0.0, "Nb": 0.0}, "lowest_empty_state_shares": {"O": 0.33, "Si": 0.0, "Hf": 0.02, "Sn": 0.0, "Nb": 0.64}, "threshold_shift_V": -0.559, "largest_force_left_eV_per_angstrom": 0.069, "dopants": {"Nb": {"effective_coordination_number": 4.7, "oxygen_bond_angstrom": 1.921, "share_of_its_oxygens_on_Si": 0.17, "share_of_its_oxygens_on_Hf": 0.54}, "Sn": {"effective_coordination_number": 5.31, "oxygen_bond_angstrom": 2.052, "share_of_its_oxygens_on_Si": 0.11, "share_of_its_oxygens_on_Hf": 0.44}}, "Si_O_Si_bridges": 45, "oxygens_on_one_Si": 6, "O_O_bonds": 0}, "structure_from_the_learned_potentials": {"cell_angstrom": [10.5, 10.5, 29.0], "elements": "O Si O Si O O Si Si O Si O Si O O O O Si O O O O Si Si O O O Si O O O O O Si O O O O Si O O O O Si O O Si Si Si O O O Si O O Si O O O O O O Si Si O O O O O Si Si Si Si O O O O O Hf O Hf O Hf O O O O Hf O O O Hf O O O Hf Hf O O O O O Hf O O O Hf O O O O O Hf Hf Hf Hf Hf Hf O O Hf O O O O Hf Hf O Hf O O Hf O Hf O O O O Hf Hf Hf O O O O O O O O O O Sn Nb O Sn O O Nb O O O O O O O Nb O O Nb Nb O Nb", "tags": "110001111000001110101000011001101010100010010100000011001001111111111100121211121111221212211211111221221222122112122122212212122222111122121211111111111111111111111111111", "positions_angstrom": [[5.375, 4.655, 16.632], [6.741, 3.838, 10.497], [5.775, 4.204, 5.261], [0.482, 7.724, 5.905], [7.397, 4.171, 7.271], [5.423, 3.154, 11.183], [5.561, 9.358, 10.76], [2.075, 8.146, 12.132], [7.075, 3.179, 18.129], [7.151, 4.893, 5.824], [1.87, 5.605, 8.14], [2.647, 4.184, 8.15], [4.549, 8.046, 6.163], [10.038, 4.964, 7.136], [6.834, 9.905, 9.845], [7.097, 2.739, 9.361], [6.3, 6.762, 9.546], [0.224, 9.252, 5.36], [6.2, 5.28, 10.083], [6.677, 8.81, 7.275], [5.604, 7.712, 10.683], [1.114, 0.074, 5.813], [10.056, 5.0, 5.505], [2.691, 8.866, 8.066], [0.391, 0.531, 7.181], [10.429, 3.262, 10.59], [3.785, 3.318, 11.08], [0.072, 7.45, 7.48], [1.223, 1.496, 5.032], [10.098, 5.699, 9.623], [4.79, 2.363, 15.603], [8.544, 4.627, 5.0], [2.783, 9.269, 9.583], [0.797, 4.043, 5.024], [3.184, 1.885, 11.64], [3.434, 2.932, 5.316], [7.714, 7.534, 9.247], [5.918, 7.465, 6.794], [4.088, 4.281, 7.415], [10.306, 6.548, 5.023], [3.131, 7.125, 12.832], [8.363, 1.619, 7.366], [0.286, 5.98, 8.161], [3.052, 3.617, 9.644], [2.669, 10.062, 5.866], [10.293, 6.463, 13.311], [9.507, 0.617, 7.988], [7.537, 9.067, 8.621], [5.611, 6.534, 8.086], [2.092, 7.518, 5.853], [8.942, 9.605, 8.093], [4.738, 3.371, 6.219], [8.843, 1.663, 12.174], [9.714, 1.031, 9.569], [7.131, 2.637, 7.756], [1.788, 3.089, 7.278], [10.422, 5.312, 12.194], [5.706, 2.26, 6.989], [6.842, 6.506, 5.857], [3.545, 4.98, 14.502], [4.295, 9.73, 9.842], [9.981, 1.751, 10.977], [3.935, 5.713, 13.106], [5.546, 5.991, 13.18], [3.473, 4.64, 11.976], [0.591, 7.794, 12.735], [2.224, 8.03, 10.51], [1.964, 0.117, 9.97], [2.157, 0.63, 11.506], [9.734, 4.691, 10.862], [1.808, 2.898, 5.641], [3.081, 8.616, 6.5], [0.682, 1.147, 11.914], [2.013, 9.076, 23.995], [1.845, 2.654, 19.902], [5.513, 9.074, 23.991], [3.871, 8.745, 18.262], [0.299, 6.921, 19.927], [0.135, 10.499, 18.43], [3.764, 2.676, 23.558], [4.644, 6.382, 18.203], [3.892, 1.583, 19.725], [5.855, 10.064, 15.994], [5.471, 5.561, 20.334], [3.766, 4.146, 22.167], [7.265, 4.144, 22.176], [0.358, 7.86, 16.149], [2.022, 6.633, 23.94], [0.769, 7.761, 18.032], [0.263, 4.149, 22.179], [7.262, 2.672, 23.562], [3.455, 0.272, 14.571], [5.492, 0.43, 20.416], [9.012, 6.632, 23.947], [3.941, 7.255, 19.948], [0.111, 1.453, 19.842], [0.174, 5.371, 18.68], [2.662, 0.773, 17.53], [5.184, 1.302, 18.195], [2.017, 3.824, 23.987], [7.267, 1.419, 21.976], [2.006, 9.468, 18.503], [3.771, 6.674, 21.981], [0.255, 1.423, 21.981], [6.851, 6.887, 15.968], [5.516, 5.263, 22.464], [0.261, 9.394, 22.182], [7.266, 6.672, 21.985], [7.229, 5.629, 18.505], [3.762, 9.394, 22.175], [9.011, 3.823, 23.995], [8.864, 4.386, 18.612], [1.87, 4.253, 18.782], [3.764, 7.925, 23.568], [6.32, 1.389, 16.633], [0.263, 7.927, 23.575], [9.013, 5.264, 22.471], [2.194, 0.226, 20.179], [5.514, 1.38, 23.927], [7.263, 7.924, 23.572], [3.762, 1.419, 21.976], [8.873, 0.256, 20.308], [7.265, 9.391, 22.177], [5.514, 6.63, 23.941], [8.77, 9.512, 18.309], [0.262, 2.676, 23.565], [9.04, 2.756, 19.812], [5.514, 0.008, 22.458], [0.265, 6.675, 21.99], [9.011, 9.075, 23.999], [2.011, 0.011, 22.464], [5.51, 3.822, 23.988], [7.206, 7.104, 19.935], [2.02, 8.116, 20.106], [0.265, 0.658, 14.821], [8.933, 5.568, 20.372], [2.011, 1.384, 23.932], [9.011, 0.012, 22.465], [7.064, 1.61, 19.773], [2.016, 5.265, 22.465], [2.406, 9.744, 12.391], [9.009, 1.381, 23.938], [9.241, 8.793, 16.472], [5.574, 8.124, 20.458], [1.985, 4.912, 16.727], [5.27, 9.976, 12.219], [4.578, 7.903, 15.158], [5.442, 3.036, 20.053], [3.736, 3.616, 18.197], [6.869, 8.705, 13.76], [5.042, 9.584, 14.176], [0.354, 4.091, 16.074], [8.701, 6.664, 13.562], [5.394, 8.046, 17.042], [8.166, 4.305, 11.186], [0.244, 3.062, 17.689], [6.908, 6.956, 14.18], [2.182, 5.557, 20.258], [9.086, 8.068, 19.753], [7.927, 1.583, 15.116], [9.27, 4.853, 16.565], [7.719, 0.676, 18.009], [6.985, 8.419, 18.262], [1.666, 9.302, 16.177], [3.838, 3.895, 16.021], [2.005, 2.642, 15.588], [10.131, 3.321, 14.408], [9.395, 1.662, 14.057], [5.59, 4.498, 18.664], [0.436, 6.208, 14.801], [2.126, 0.732, 15.734]]}, "structure_after_r2SCAN": {"cell_angstrom": [10.5, 10.5, 29.0], "elements": "O Si O Si O O Si Si O Si O Si O O O O Si O O O O Si Si O O O Si O O O O O Si O O O O Si O O O O Si O O Si Si Si O O O Si O O Si O O O O O O Si Si O O O O O Si Si Si Si O O O O O Hf O Hf O Hf O O O O Hf O O O Hf O O O Hf Hf O O O O O Hf O O O Hf O O O O O Hf Hf Hf Hf Hf Hf O O Hf O O O O Hf Hf O Hf O O Hf O Hf O O O O Hf Hf Hf O O O O O O O O O O Sn Nb O Sn O O Nb O O O O O O O Nb O O Nb Nb O Nb", "tags": "110001111000001110101000011001101010100010010100000011001001111111111100121211121111221212211211111221221222122112122122212212122222111122121211111111111111111111111111111", "positions_angstrom": [[5.618, 4.844, 16.368], [6.762, 3.887, 10.504], [5.775, 4.204, 5.261], [0.482, 7.724, 5.905], [7.397, 4.171, 7.271], [5.448, 3.202, 11.192], [5.568, 9.464, 10.646], [2.138, 8.294, 12.092], [7.295, 3.39, 17.867], [7.151, 4.893, 5.824], [1.87, 5.605, 8.14], [2.647, 4.184, 8.15], [4.549, 8.046, 6.163], [10.038, 4.964, 7.136], [6.882, 9.973, 9.799], [7.107, 2.786, 9.359], [6.272, 6.801, 9.547], [0.224, 9.252, 5.36], [6.2, 5.33, 10.115], [6.677, 8.81, 7.275], [5.543, 7.816, 10.598], [1.114, 0.074, 5.813], [10.056, 5.0, 5.505], [2.691, 8.866, 8.066], [0.391, 0.531, 7.181], [10.432, 3.331, 10.462], [3.818, 3.421, 11.067], [0.072, 7.45, 7.48], [1.223, 1.496, 5.032], [10.068, 5.776, 9.599], [5.014, 2.553, 15.329], [8.544, 4.627, 5.0], [2.823, 9.409, 9.535], [0.797, 4.043, 5.024], [3.18, 2.035, 11.691], [3.434, 2.932, 5.316], [7.699, 7.55, 9.266], [5.918, 7.465, 6.794], [4.088, 4.281, 7.415], [10.306, 6.548, 5.023], [3.229, 7.3, 12.752], [8.363, 1.619, 7.366], [0.286, 5.98, 8.161], [3.06, 3.624, 9.63], [2.669, 10.062, 5.866], [10.365, 6.542, 13.202], [9.507, 0.617, 7.988], [7.537, 9.067, 8.621], [5.611, 6.534, 8.086], [2.092, 7.518, 5.853], [8.942, 9.605, 8.093], [4.738, 3.371, 6.219], [8.85, 1.774, 12.063], [9.756, 1.034, 9.541], [7.131, 2.637, 7.756], [1.788, 3.089, 7.278], [10.52, 5.374, 12.106], [5.706, 2.26, 6.989], [6.842, 6.506, 5.857], [3.687, 5.165, 14.333], [4.351, 9.868, 9.68], [9.988, 1.834, 10.898], [4.06, 5.899, 12.951], [5.666, 6.167, 12.993], [3.557, 4.832, 11.828], [0.664, 7.899, 12.689], [2.271, 8.193, 10.478], [2.04, 0.272, 9.949], [2.185, 0.769, 11.498], [9.754, 4.749, 10.823], [1.808, 2.898, 5.641], [3.081, 8.616, 6.5], [0.688, 1.275, 11.876], [2.251, 9.312, 23.709], [2.101, 2.89, 19.673], [5.751, 9.31, 23.705], [4.106, 8.978, 18.011], [0.528, 7.12, 19.639], [0.392, 10.741, 18.131], [4.002, 2.913, 23.271], [4.88, 6.607, 17.926], [4.113, 1.803, 19.448], [6.085, 10.284, 15.798], [5.692, 5.795, 20.053], [4.004, 4.382, 21.88], [7.503, 4.381, 21.889], [0.6, 8.082, 15.893], [2.26, 6.87, 23.654], [0.977, 7.996, 17.77], [0.501, 4.385, 21.892], [7.5, 2.908, 23.276], [3.686, 0.475, 14.378], [5.724, 0.655, 20.128], [9.25, 6.868, 23.66], [4.175, 7.488, 19.682], [0.372, 1.696, 19.547], [0.388, 5.599, 18.323], [2.926, 1.006, 17.336], [5.428, 1.557, 17.936], [2.255, 4.061, 23.701], [7.505, 1.656, 21.69], [2.231, 9.676, 18.261], [4.009, 6.911, 21.695], [0.494, 1.659, 21.694], [7.083, 7.111, 15.789], [5.754, 5.5, 22.177], [0.499, 9.631, 21.895], [7.504, 6.909, 21.698], [7.473, 5.834, 18.254], [4.0, 9.631, 21.888], [9.249, 4.06, 23.709], [9.093, 4.576, 18.354], [2.087, 4.464, 18.519], [4.003, 8.162, 23.282], [6.567, 1.638, 16.39], [0.501, 8.164, 23.289], [9.251, 5.501, 22.185], [2.408, 0.451, 19.914], [5.752, 1.617, 23.641], [7.501, 8.161, 23.285], [4.0, 1.656, 21.689], [9.128, 0.476, 20.011], [7.503, 9.628, 21.891], [5.753, 6.867, 23.655], [9.035, 9.752, 18.056], [0.5, 2.913, 23.279], [9.269, 2.973, 19.554], [5.752, 0.244, 22.172], [0.503, 6.912, 21.703], [9.249, 9.312, 23.713], [2.25, 0.248, 22.178], [5.749, 4.059, 23.702], [7.46, 7.338, 19.664], [2.24, 8.341, 19.843], [0.507, 0.823, 14.689], [9.204, 5.801, 20.086], [2.249, 1.621, 23.646], [9.25, 0.248, 22.179], [7.293, 1.822, 19.502], [2.254, 5.501, 22.179], [2.406, 9.891, 12.379], [9.247, 1.618, 23.652], [9.505, 9.03, 16.195], [5.815, 8.348, 20.159], [2.209, 5.094, 16.485], [5.275, 10.139, 12.062], [4.87, 8.076, 14.935], [5.67, 3.277, 19.784], [3.957, 3.828, 17.937], [7.044, 8.899, 13.5], [5.262, 9.801, 14.016], [0.578, 4.249, 15.837], [8.781, 6.776, 13.379], [5.64, 8.275, 16.838], [8.195, 4.369, 11.168], [0.534, 3.226, 17.498], [7.007, 7.155, 14.005], [2.379, 5.793, 19.968], [9.337, 8.295, 19.484], [8.188, 1.773, 14.951], [9.399, 4.811, 16.293], [7.957, 0.889, 17.746], [7.252, 8.649, 18.005], [1.943, 9.497, 15.95], [4.063, 4.066, 15.816], [2.216, 2.837, 15.365], [10.384, 3.449, 14.161], [9.638, 1.788, 13.879], [5.832, 4.718, 18.4], [0.534, 6.283, 14.678], [2.366, 0.937, 15.549]]}, "run_times": ["melt and quench of 2 cells with the learned potential PET-MAD, 64 runs (171 atoms): 3,361 to 6,929 s each on 4 vCPUs (AMD EPYC, Intel Xeon).", "r²SCAN relaxation, 128 runs (171 atoms): 155 to 892 s each on 16 vCPUs (AMD EPYC, Intel Xeon).", "HSE06 single point, 4 runs (171 atoms): 633 to 824 s each on 16 vCPUs (AMD EPYC, Intel Xeon)."]}